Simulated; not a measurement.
{"formula": "CsSnBr3", "space_group": "P4/mbm", "property": "refractive index and optical absorption", "method": {"name": "r²SCAN+rVV10 by independent particles, moved to HSE06's gap, without excitons, local fields, phonons or spin–orbit coupling", "program": "dft", "known_error": "In our tests on 54 crystals with direct gaps over 1.2 eV, it missed the refractive index measured below the gap by 3% on average, while Abbe numbers were about a quarter too high, and absorption near the edge was often only half the measured."}, "notes": ["The onsets share the error of HSE06's gap. In our tests on 31 oxides and halides of Zn, Cd, Ga, In, Ge, Sn or Sb, HSE06's gap was nearly always narrower than the measured one, by 0.55 eV on average.", "If this is a halide perovskite, its gap with the coupling is far too narrow: in our tests by 0.5 eV with germanium, and in static cubic cells by 1.1 to 2.1 with tin and 1.5 with lead.", "The remaining notes are on the crystal's structure and ground state.", "With spin–orbit coupling a gap in r²SCAN+rVV10 is usually too narrow, so it needn't be nearer the real one than the gap without."], "caution": "Some of these results are doubtful; see the notes after them.", "values": {"refractive_index_at_long_wavelengths": 2.4, "electronic_permittivity": 5.76, "refractive_index_at_589_nm": 2.62, "refractive_index_at_589_nm_by_polarisation": {"across c": 2.58, "along c": 2.68}, "birefringence_at_long_wavelengths": 0.137, "birefringence_at_589_nm": 0.099, "abbe_number": null, "onset_of_direct_absorption_at_1_per_μm_eV": 1.07, "onset_above_band_gap_eV": 0.15, "onset_of_direct_absorption_at_10_per_μm_eV": 2.1, "direct_absorption_at_589_nm_per_μm": 10, "efficiency_of_an_ideal_solar_cell_0.5_μm_thick_by_direct_absorption_percent": 27.3}, "structure": {"cell": {"a": 8.068, "c": 5.842}, "sites": [["Cs", "2c", 0, 0.5, 0.5], ["Sn", "2a", 0, 0, 0], ["Br", "2b", 0, 0, 0.5], ["Br", "4g", 0.2024, 0.7024, 0]], "relaxed_in": "r²SCAN+rVV10", "starting_structure": "a calculated one from the Alexandria database"}, "ground_state": {"method": "r²SCAN+rVV10", "program": "dft", "energy_above_hull_meV_per_atom": 1, "magnetic_order": "none"}, "notes_on_the_results": {"notes": ["Every transition is moved up by 0.28 eV, which makes the least direct gap 0.92 eV, as in HSE06. That is also its band gap.", "The transition across r²SCAN+rVV10's least direct gap, at Z, is allowed: its Kane energy 2|p|²/m is 3.37 eV, as a mean over polarisations (0.00 across c and 10 along c).", "Some polarisation reaches 1 per μm at 0.95 eV, and at 1.14 eV all of them do, a spread of 0.19 eV. By axis, it is first reached at 1.14 eV across c and 0.95 eV along c.", "Up to 8 eV, the mean ε₂, smoothed by 0.1 eV, has peaks of 4.8 at 2.7 eV and 3.9 at 5.2 eV.", "Light of 589 nm lies above the direct gap, so the index there is the real part of a complex one, which we haven't tested and which can change fast with the wavelength. The mean index rises by 0.0792 from 656 to 486 nm, for an Abbe number of 20.4, which doesn't count, since the crystal absorbs at or near those wavelengths.", "Sunlight (AM1.5G) offers 52.0 mA/cm² above the band gap of 0.92 eV, of which a film 500 nm thick on a mirror, with no reflection at its front, absorbs 46.9. With only the radiative loss of a perfect absorber with that gap, a film's efficiency would be 27.3%.", "Spin–orbit coupling, which is left out, narrows the least direct gap by 0.26 eV, and may move the onsets by as much.", "The remaining notes are on the crystal's structure and ground state.", "At its size, the gap in r²SCAN+rVV10 is typically 20 to 40% too narrow, by our tests, and can be under half the real one."]}, "run_times": {"this_property": ["HSE06 single point with band energies (10 atoms, 54 k-points, bands at 1 k-point): 20 s on 16 vCPUs (Intel Xeon).", "r²SCAN+rVV10 single point with independent-particle optics (10 atoms, 48 k-points, 12-point k-mesh for the optics, 109 bands, k·p interpolation between the k-points): 40 s on 4 vCPUs (Intel Xeon).", "r²SCAN+rVV10 single point with independent-particle optics (10 atoms, 48 k-points, 1 k-point for the optics, 18 empty bands): 22 s on 4 vCPUs (Intel Xeon).", "Together these used 9.5 vCPU-minutes."]}}